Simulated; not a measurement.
{"formula": "TlCu(BF4)2", "space_group": "R-3", "property": "spin–orbit splittings at the band edges", "method": {"name": "r²SCAN with spin–orbit coupling", "program": "dft", "known_error": "In our tests on 11 semiconductors with no atom heavier than tellurium, r²SCAN's split-off energies were typically 5% under the measured ones (in Carrier and Wei, arXiv:cond-mat/0403409), while its gaps are usually too narrow, and its spin splittings have had only one test against measurement (Sakano et al., arXiv:1205.3005)."}, "notes": ["The bands, and so the gap, were made self-consistent with spin–orbit coupling, with no atom moved.", "The crystal has an inversion, which with time reversal keeps every level twofold, so no band's spins are split.", "Coordinates of k are in the reciprocal axes of the conventional cell.", "The remaining notes are on the crystal's structure and ground state.", "r²SCAN puts Cu's and Ag's filled d levels too high, so such a compound's gap is typically 1 to 2 eV too narrow, and can close.", "With spin–orbit coupling a gap in r²SCAN is usually too narrow, so it needn't be nearer the real one than the gap without."], "values": {"r²SCAN_gap_without_the_coupling_eV": 1.68, "r²SCAN_gap_with_the_coupling_eV": 1.46, "valence_top_at": "zone-boundary point k = (0, 0.5, 1)", "conduction_bottom_at": "zone-boundary point k = (0, 0, 1.5)", "valence_spin_splitting_meV": 0, "valence_spin_splitting_coefficient_α_eV_Å": 0, "conduction_spin_splitting_meV": 0, "conduction_spin_splitting_coefficient_α_eV_Å": 0}, "structure": {"cell": {"a": 4.966, "c": 22.756}, "sites": [["Tl", "3a", 0, 0, 0], ["Cu", "3b", 0, 0, 0.5], ["B", "6c", 0, 0, 0.2437], ["F", "6c", 0, 0, 0.3058], ["F", "18f", 0.002, 0.2686, 0.2242]], "relaxed_in": "r²SCAN", "starting_structure": "a calculated one from the Alexandria database"}, "ground_state": {"method": "r²SCAN", "program": "dft", "energy_above_hull_meV_per_atom": 51, "magnetic_order": "none"}, "notes_on_the_results": {"notes": ["Without the coupling, neither edge is a threefold level that lies clear of the other bands, so no split-off energy is given."]}, "run_times": {"this_property": ["r²SCAN+SOC single point with band energies (12 atoms, 64 k-points, with a search for the band edges over many further k-points): 3 s on 16 vCPUs (AMD EPYC)."]}}